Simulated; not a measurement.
{"defect": "B in place of Si", "place": "1.5 Å into the amorphous Si₄O₅N₂ from interface 2, Si(001) under Si₄O₅N₂", "stack": "Si₄O₅N₂ on Si(001)", "series": ["an impurity on one Si site of amorphous Si₄O₅N₂ (at atom Si168) in a stack of Si₄O₅N₂ on Si(001), by its element"], "model": "The clean cell has 236 atoms and is 11.5 × 11.5 Å in the plane. It repeats 18 Å of Si and 11 Å of amorphous Si₄O₅N₂, with no vacuum. In the plane the Si has r²SCAN's lattice constant (a = 5.444 Å). The film is one small, fully bonded network of about 2.4 g/cm³, which stands in for the glass. The channel's atoms with one, two and three bonds to O or N number 4, 4 and 1 at interface 1, and 4, 5 and 3 at interface 2. The cell is one of 48 networks that were annealed by switching bonds under a model of springs, with six H atoms on chosen sorts of site. The learned potential PET-MAD relaxed the lowest, and r²SCAN chose among eight for a low energy, a clean gap, a small field in the channel and a usual density. The cell was aged until 47 anneals and pushes with PET-MAD proposed nothing that r²SCAN put 0.01 eV lower. r²SCAN then relaxed its atoms and its period. A real interface has many local structures, and this is only one.", "method": "Plane-wave PAW DFT in our DFT code, with waves that fade out about a cutoff of 510 eV and end at 561, the one k-point (¼, ¼, ¼) and 0.01 eV of Gaussian smearing. The meta-GGA r²SCAN and the screened hybrid HSE06 each relaxed all the atoms, at a fixed lattice. The learned potential PET-MAD, which knows no charge, relaxed 48 starts near this site and proposed 19 forms. Rough neutral single points, and then the relaxed states' orbitals, suggested which charges could be stable with the Fermi level between about -1.6 and 2.7 eV on HSE06's scale below. No charge past ±4 was tried, nor past ±2 in a cell that differs from the clean one only by an O atom or an added H. r²SCAN relaxed the likeliest forms, and some that were built by rule, with the charge +1, 0 or −1. In each charge that it held, it also relaxed any new form among the lowest two that another learned potential found from those forms and 32 or more distortions. That search had two rounds, whose starts and forms are counted together, repeats included. The second had more and other distortions, and handed up to twice as many forms to r²SCAN. HSE06 relaxed the lowest of them and further starts, with the charge 0 or −1. Each charge's lowest state was then solved again, in every functional, with a free spin and a search for lower electronic states. A charge counts only if it stays at the defect. Its periodic images are removed by this study's own solution of Komsa and Pasquarello's model, with a Gaussian charge and a fitted dipole between layers of calculated permittivity, lined up at the far atoms. As a check, HSE06 relaxed each state again in a cell of twice the area, without that search. A layer's band edges are calculated apart, in the same functional on a k-mesh, and lined up by the potential at its inner atoms. They are the bulk material's, and lack a thin layer's confinement, though a monolayer's are those of the lone sheet. A crystal's have r²SCAN's shift from spin–orbit coupling, which nothing else has, and a glass's lie in the tails of its bands. No energy has vibrations or temperature.", "known_errors": "Against 10 measured levels of dangling bonds at Si and SiC under SiO₂, HSE06 was 0.58 eV off on average (28% of the gap). That failed our check, as it did no better between like cases than predicting no change. On Si its +1/0 levels were on average 0.31 eV too low (28%), and its 0/−1 levels 0.13 eV too high (12%). On SiC those of a C adatom over a second-layer C, which may not be the measured centre, were 2.01 eV too high (62%). Against 46 measured levels of main-group defects in bulk crystals, placed in the middle of such stacks' channels, HSE06 gave a value for 43, and was 0.13 eV off on average (7% of the gap). That missed our marks, but beat predicting no change between like cases. Against 24 measured levels of transition metals placed likewise, HSE06 was 0.18 eV off on average (13% of the gap). That passed our check. Against 9 measured levels in insulators, which are less surely assigned, HSE06 gave a value for 7, and was 0.54 eV off on average (8% of the insulator's calculated gap), mostly too low. That missed our marks, but beat predicting no change between like cases. Against 36 measured valence offsets at insulators, HSE06 was 0.73 eV off on average (36% of their size), mostly too low. That missed our marks, but beat predicting no change between like cases. HSE06's isotropic hyperfine couplings were a median of 22% from 9 measured ones. That missed our marks, but beat predicting no change between like cases. A 4×4 k-mesh moved r²SCAN's formation energies of seven defects by up to 0.03 eV (about 1%) in a stack on Si that is 12 Å wide, and a Si vacancy's by 0.18 eV (about 5%) in one of 11 Å. The search for forms had one round unless the method says two, and it can miss a lower one, above all in a glass. After one round, a harder search put some charge over 0.1 eV lower in r²SCAN in 18 of 70 random defects, by 0.55 eV on average (19% of those formation energies) and up to 1.3. After two, a third round did so in 8 of 50 others, by 0.47 eV on average (23% of those formation energies) and up to 1.0. A state with fewer than two unpaired electrons had our DFT code's light search for lower electronic states, and its standard one lowered none of 180 such states. In 139 defects, VASP's r²SCAN levels on the same structures differed by 0.02 eV on average (0.8% of the first layer's HSE06 gap).", "notes": ["None of the other charges that were tried gave HSE06 a deep level in that range. This cell can't show a shallow level.", "The defect may have further levels in its own layer's wider gap, since a charge whose orbital lies in the bands of Si can't be kept on it here."], "conventions": "Edges, levels and orbitals count from each functional's own valence edge of Si, where that layer comes nearest to the defect. A formation energy has the Fermi level there, and exchanges atoms with α-rhombohedral B and Si. A solid element has its r²SCAN structure, a dense k-mesh, and no spin unless it's Cr, Mn, Fe, Co or Ni. Atoms keep their numbers in the clean stack. The near atoms' places count from the defect's centre, with z across the layers. Each is at its periodic image nearest that, so a bond may cross the cell's edge. An IAO charge is an atom's charge in our DFT code's intrinsic atomic orbitals.", "the_site_in_the_clean_stack_in_HSE06": {"atoms": [{"atom": "Si168", "bonds_angstrom": ["O 1.595", "O 1.607", "O 1.609", "N 1.722"], "bond_angles_degrees": [102.7, 105.7, 108.7, 110.3, 113.8, 115.6], "iao_charge": 1.76}]}, "band_edges_eV": {"HSE06": {"Si": {"valence": 0.0, "conduction": 1.13}, "amorphous Si₄O₅N₂": {"valence": -2.26, "conduction": 3.74}}, "HISS": {"Si": {"valence": 0.0, "conduction": 1.41}, "amorphous Si₄O₅N₂": {"valence": -2.59, "conduction": 4.27}}, "TASK": {"Si": {"valence": 0.0, "conduction": 1.0}, "amorphous Si₄O₅N₂": {"valence": -2.18, "conduction": 4.44}}, "r²SCAN": {"Si": {"valence": 0.0, "conduction": 0.76}, "amorphous Si₄O₅N₂": {"valence": -1.86, "conduction": 3.18}}, "G₀W₀ from HSE06, in the bulk crystal, on HSE06's scale, with no like correction to the defect's levels": {"known_error": "G₀W₀'s edges aren't shown to be better than the hybrids'. It has no vertex terms or vibrations, its gap of Si is 1.41 eV, or 26% over the 1.12 measured at room temperature, and a start from r²SCAN made seven crystals' gaps 6 to 15% narrower.", "Si": {"valence": -0.55, "conduction": 0.86}}}, "lowest held charges as the Fermi level rises through the gap of Si": {"HSE06": ["−1"], "HISS": ["−1"], "TASK": ["−1"], "r²SCAN": ["−1"]}, "charge_states": [{"charge": "−1", "formation_energy_eV": {"HSE06": 2.43, "HISS": 2.9, "r²SCAN": 2.17}, "in_HSE06": {"net_spin_moment_mu_B": 0, "atoms": [{"atom": "B237", "bonds_angstrom": {"O201": 1.451, "O225": 1.451, "O210": 1.474, "N133": 1.596}, "bond_angles_degrees": [106.7, 106.9, 108.6, 109.7, 111.4, 113.6], "iao_charge": 0.59}], "new_bonds_angstrom": {"N133–B237": 1.6, "O201–B237": 1.45, "O210–B237": 1.47, "O225–B237": 1.45}, "largest_move_of_a_host_atom_angstrom": {"within 5 Å": 0.27, "beyond": 0.08}, "included_correction_for_periodic_images_eV": 0.11, "near_atoms_angstrom": {"B237": [0.0, 0.0, 0.0], "O201": [-1.18, -0.02, 0.84], "O225": [1.06, -0.65, 0.75], "O210": [-0.15, -0.76, -1.26], "N133": [0.36, 1.52, -0.33], "Si159": [1.67, 1.85, -1.37], "Si172": [-0.7, 2.78, 0.06], "Si1": [1.97, -0.53, 2.06], "Si152": [-0.64, -1.87, -2.26], "Si7": [-2.29, -0.3, 1.93], "O228": [2.89, 0.84, -1.02], "N123": [-2.31, 2.52, -0.42], "O233": [-0.8, 3.11, 1.66], "O236": [-1.93, -2.7, -1.67], "N143": [1.21, 1.8, -3.05], "Si181": [3.77, -0.33, -0.36], "N142": [3.55, -0.62, 1.35]}}, "change of HSE06's formation energy in a cell of twice the area, eV": -0.02, "higher_forms_without_the_electronic_search": {"r²SCAN": [{"eV_higher": 0.92, "net_spin_moment_mu_B": 0, "new_bonds_angstrom": {"Si7–B237": 2.31, "Si18–O201": 1.63, "N133–B237": 1.57, "O210–B237": 1.46, "O225–B237": 1.45}, "broken_bonds_angstrom": {"Si7–Si18": 3.2}}, {"eV_higher": 1.14, "net_spin_moment_mu_B": 0, "new_bonds_angstrom": {"Si1–B237": 2.29, "Si11–O225": 1.61, "N133–B237": 1.59, "O201–B237": 1.45, "O210–B237": 1.46}, "broken_bonds_angstrom": {"Si1–Si11": 3.2}}]}}], "charges_tried_and_not_held": {"HSE06": {"0": "a hole lay in the stack's own filled states, wholly or in part"}, "r²SCAN": {"+1": "the charge or a change of bonds went elsewhere in the stack", "0": "a hole lay in the stack's own filled states, wholly or in part"}}, "agreement_of_the_functionals": {"formation_energies_of_one_sign": "1 of 1"}, "run_times": ["r²SCAN relaxation in our DFT code, 10 runs (236 atoms): 60 to 469 s each on 16 vCPUs (AMD EPYC, AMD EPYC 9755, Intel Xeon).", "search of the defect's forms with the learned potential PET-MAD, 2 runs (236 atoms): 239 to 528 s each on 16 vCPUs (AMD EPYC).", "r²SCAN single point with a search for lower states in our DFT code, 2 runs (236 atoms): 93 to 97 s each on 16 vCPUs (AMD EPYC).", "r²SCAN rough single points on the proposed forms in our DFT code, 6 runs (236 atoms): 36 to 117 s each on 16 vCPUs (AMD EPYC, Intel Xeon).", "relaxations with a learned potential, and not DFT, 2 runs (236 atoms): 9 to 15 s each on one shared H100.", "HSE06 relaxation in our DFT code, 3 runs (236 atoms): 245 to 1,060 s each on 16 vCPUs (AMD EPYC, Intel Xeon 6975P-C).", "HSE06 single point with a search for lower states in our DFT code (236 atoms): 29 s on one H200.", "HSE06 single point with a search for lower states in our DFT code (236 atoms): 1,154 s on 32 vCPUs (Intel Xeon).", "HISS single point with a search for lower states in our DFT code (236 atoms): 441 s on 32 vCPUs (AMD EPYC).", "HISS single point with a search for lower states in our DFT code (236 atoms): 48 s on one H200.", "TASK single point with a search for lower states in our DFT code, 2 runs (236 atoms): 90 to 160 s each on 16 vCPUs (AMD EPYC).", "HSE06 relaxation in our DFT code (472 atoms): 36 s on one H200.", "HSE06 relaxation in our DFT code (472 atoms): 1,489 s on 32 vCPUs (Intel Xeon)."]}